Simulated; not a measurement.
{"formula": "PbI2", "space_group": "R-3m", "property": "orbital make-up of the electronic states", "method": {"name": "r²SCAN+rVV10, with Löwdin's projections of the states", "program": "our DFT code", "known_error": "In our tests on 61 crystals, our DFT code and VASP agreed within 0.05 eV on a centre and 1 point on a share nine times in ten, but another choice of orbitals often changes a share by 10 to 60% of itself, and typically moves a centre by 0.1 eV, or by 0.3 for an early metal's d and 0.7 for a metal's p."}, "notes": ["Our DFT code projects the states on free atoms' orbitals, made orthogonal by Löwdin's method, and our own script averages over energy, so counts and shares are approximate.", "A shell's centre is the mean energy of the middle 80% of its filled states, over all its element's atoms, and its marks are the means around their 10% and 90% points. Its count includes its share of the bonds, so a formally empty shell has one too.", "Energies are from the valence-band top, and states are counted down to −17 eV. A shell may have gaps between its marks, so its centre is a mean and needn't be a level. Weight in a distant band can pull a mark far out, and the centre too.", "The shares of the highest filled and the lowest empty state are means over any states that are degenerate with them. Those within 0.3 eV can differ, since a flatter band nearby can outweigh that state.", "The rest of the states lies in shells that aren't named, such as most elements' outer s, or in no orbital, as between the atoms.", "These states are calculated without spin–orbit coupling, which would split I 5p and Pb 6p.", "The remaining notes are on the crystal's structure and ground state.", "Without spin–orbit coupling, the gap in r²SCAN+rVV10 of a halide of Tl or Pb is typically about 10% too narrow.", "With spin–orbit coupling a gap in r²SCAN+rVV10 is usually too narrow, so it needn't be nearer the real one than the gap without."], "values": {"filled_shells": {"Pb 6s": {"electrons_per_atom": 2.0, "centre_eV": -6.91, "lower_mark_eV": -8.5, "upper_mark_eV": -1.4}, "Pb 6p": {"electrons_per_atom": 1.6, "centre_eV": null, "lower_mark_eV": null, "upper_mark_eV": -1.5}, "I 5p": {"electrons_per_atom": 5.3, "centre_eV": -1.56, "lower_mark_eV": -3.1, "upper_mark_eV": -0.5}}, "shares_within_0.3_eV_of_the_valence_band_top_percent": {"I 5p": 85, "Pb 6s": 14, "Pb 6p": 1, "the rest": 1}, "shares_within_0.3_eV_of_the_conduction_band_bottom_percent": {"Pb 6p": 78, "I 5p": 7, "the rest": 14}, "shares_of_the_highest_filled_state_percent": {"I 5p": 83, "Pb 6s": 15, "the rest": 2}, "shares_of_the_lowest_empty_state_percent": {"Pb 6p": 82, "I 5p": 2, "the rest": 16}}, "structure": {"cell": {"a": 4.561, "c": 42.442}, "sites": [["Pb", "6c", 0, 0, 0.0831], ["I", "6c", 0, 0, 0.2059], ["I", "6c", 0, 0, 0.3721]], "relaxed_in": "r²SCAN+rVV10", "starting_structure": "a calculated one from the Materials Project"}, "ground_state": {"method": "r²SCAN+rVV10", "program": "our DFT code", "energy_above_hull_meV_per_atom": 0, "magnetic_order": "none"}, "notes_on_the_results": {"notes": ["Part of Pb 6p lies far down, among the s bands, which pull its lower mark down to −11.2 eV, and can pull its centre too, which comes out at −3.20 eV, so neither is given as a value."]}, "run_times": {"this_property": ["Our DFT code, r²SCAN+rVV10 single point with density of states (6 atoms, 7×7×7 k-mesh, 14×14×14 k-mesh for the density of states): 12 s on 16 vCPUs (AMD EPYC)."]}}